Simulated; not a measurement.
{"formula": "GeIrSe", "space_group": "P2_1", "property": "point defect", "of": {"defect": "O on Se's site", "site": ["Se", "2a", 0.3368, 0.2591, 0.9382]}, "method": {"name": "HSE06 supercell at one k-point, with the atoms held where r²SCAN left them after a search in PBEsol, and corrected for its size", "program": "VASP 6.6.1, with our DFT code for the band gap and the permittivities, and pydefect 0.10.1 for the correction"}, "notes": ["An electron that might trap itself beside it wasn't sought. Only the nearest neighbours are listed, so longer bonds may be left out.", "The remaining notes are on the crystal's structure and ground state.", "With spin–orbit coupling a gap in r²SCAN is usually too narrow, so it needn't be nearer the real one than the gap without."], "caution": "Some of these results are doubtful; see the notes after them.", "values": {"host_band_gap_eV": 1.35, "stable_charges": [0, -2], "further_charges_may_be_stable": true, "transition_levels": [{"charges": "0/-2", "above_valence_band_eV": 1.22, "below_conduction_band_eV": 0.13}]}, "structure": {"cell": {"a": 6.167, "b": 6.13, "c": 6.267, "beta": 113.92}, "sites": [["Ge", "2a", 0.1481, 0, 0.1285], ["Ge", "2a", 0.345, 0.494, 0.4279], ["Ir", "2a", 0.2708, 0.139, 0.5432], ["Ir", "2a", 0.2771, 0.64, 0.0442], ["Se", "2a", 0.1539, 0.7529, 0.6243], ["Se", "2a", 0.3368, 0.2591, 0.9382]], "relaxed_in": "r²SCAN", "starting_structure": "a calculated one from the Alexandria database"}, "ground_state": {"method": "r²SCAN", "program": "our DFT code", "energy_above_hull_meV_per_atom": 43, "magnetic_order": "none"}, "notes_on_the_results": {"notes": ["Charges from +2 to −2 were calculated, in a supercell of 72 atoms whose images lie 11.5 Å apart. There, at one mean-value k-point, away from Γ, VASP relaxed 17 defect structures with PBEsol, and then, with r²SCAN, the best at each charge that the defect held. A relaxation stops, often at its first step in the second functional, once it is predicted to gain under 4 meV more in the first or 8 meV in the second, and that gain is counted. One that runs out of steps may have up to 50 meV left. The size correction (after Kumagai and Oba) uses a static permittivity of 24 to 25 by axis. Of two sites it is on the one that is lowest at a charge of 0, by 0.61 eV in PBEsol. Its other charges were started only there, and on another site its levels may differ.", "VASP then ran HSE06 on three of the defect's structures and on the perfect cell, with the atoms held. Those are the states that were stable in r²SCAN or might become so, and the hybrid hasn't tested any other charge. The valence-band top is the perfect cell's highest level, moved by r²SCAN's step from its k-point to the true top, and the gap of 1.4 eV is HSE06's by our DFT code. These values leave out spin–orbit coupling, which narrows the ground state's gap by 0.14 eV.", "As the Fermi level rises through the gap, the defect's charge goes from 0 to −2. (0/−2) lies 1.22 eV above the valence-band top and 0.13 eV below the conduction-band bottom. It takes more than one electron at once, but there the charge −1 lies 0.02 eV higher, so near that a negative U isn't shown. No positive state was found to be stable in the gap.", "Counting from the valence-band top, the study from r²SCAN's energies, in the same gap, has (0/−1) at 1.18 eV; (−1/−2) at 1.20 eV.", "At a charge of 0, it has 1 Ge at 2.18 Å and 2 Ir at 2.20 Å, where Se had 3 Ir at 2.45 to 2.49 Å and 1 Ge at 2.53 Å (of which 1 Ir is now 2.77 Å away), and lies 0.3 Å off the site. At a charge of −2, it has 1 Ge at 1.89 Å and 2 Ir at 2.42 to 2.58 Å, where Se had 3 Ir at 2.45 to 2.49 Å and 1 Ge at 2.53 Å (of which 1 Ir is now 2.99 Å away), and lies 0.4 Å off the site.", "That near the conduction-band bottom, and at so high a charge, (0/−2) may not lie in the gap at all, given the error of the correction for the cell's size.", "The remaining notes are on the crystal's structure and ground state.", "The crystal lies 43 meV per atom above another structure of this formula, one built by analogy with a form of IrGeAs, in space group P2_1/c.", "At its size, the gap in r²SCAN is typically 20 to 40% too narrow, by our tests, and can be under half the real one."], "on_the_method": {"known_error": "This sort of defect wasn't checked systematically, but donors' levels deeper than 0.1 eV were 0.3 eV from measured ones on average, and anion vacancies' 0.5 eV."}}, "run_times": {"this_property": ["Our DFT code, r²SCAN single point (12 atoms, 48 k-points): 11 s on 4 vCPUs (AMD EPYC).", "Our DFT code, HSE06 single point with band energies (12 atoms, 72 k-points, bands at 7 k-points): 3.8 min on 16 vCPUs (AMD EPYC).", "Our DFT code, r²SCAN single point with band energies (12 atoms, 96 k-points, bands at 4 k-points): 20 s on 4 vCPUs (AMD EPYC).", "Our DFT code, r²SCAN DFPT Γ-point phonons, permittivity and Born charges with their ground state (12 atoms, 5×5×5 k-mesh, further k-points of its own for the field's response): 2.1 min on 16 vCPUs (AMD EPYC).", "pydefect, finite-size charge corrections, 17 runs: 2 to 4 s each on 4 vCPUs (AMD EPYC), summing to 51 s.", "Its runs, timed or not, include those on the perfect crystal, and the semilocal search for the defect's structures."]}}